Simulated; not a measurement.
{"formula": "Sr5Mn4O10(CO3)", "space_group": "Pm", "property": "band gap and magnetic moments under pressure", "method": {"name": "r²SCAN+U (U = 1.7 eV on Mn), from cells of slightly less and more volume with the shape and atoms relaxed, at 0 K", "program": "dft", "known_error": "In our tests of r²SCAN on nine mostly stiff crystals without moments, the gap's dE/d ln V was on average 1.0 eV from the measured one and its dE/dP 7 meV per GPa, though a soft crystal's error per GPa can be many times that, and those tests say nothing of a magnet's slopes."}, "notes": ["The remaining notes are on the crystal's structure and ground state.", "In our tests on oxides, the gap in r²SCAN with a U missed measured ones by 0.5 eV on average, and was about as often too wide as too narrow.", "r²SCAN+U can choose the wrong magnetic order, or give one to a crystal that really has none."], "caution": "Some of these results are doubtful; see the notes after them.", "values": {"gap_slope_with_pressure_meV_per_GPa": 3.1, "gap_slope_with_log_volume_eV": -0.36, "least_direct_gap_slope_with_log_volume_eV": -0.53, "log_moment_slope_with_log_volume": 0.2, "hydrostatic_bulk_modulus_GPa": 118}, "structure": {"cell": {"a": 8.804, "b": 3.785, "c": 8.818, "beta": 90.28}, "sites": [["Sr", "1a", 0, 0, 0], ["Sr", "1a", 0.1805, 0, 0.6156], ["Sr", "1a", 0.3515, 0, 0.224], ["Sr", "1a", 0.5757, 0, 0.7943], ["Sr", "1a", 0.7932, 0, 0.4386], ["Mn", "1b", 0.0792, 0.5, 0.3123], ["Mn", "1b", 0.2805, 0.5, 0.9163], ["Mn", "1b", 0.4824, 0.5, 0.5155], ["Mn", "1b", 0.8809, 0.5, 0.7115], ["C", "1b", 0.6777, 0.5, 0.1097], ["O", "1a", 0.0522, 0, 0.2936], ["O", "1a", 0.3047, 0, 0.9308], ["O", "1a", 0.5022, 0, 0.4818], ["O", "1a", 0.8663, 0, 0.7352], ["O", "1b", 0.069, 0.5, 0.8124], ["O", "1b", 0.1737, 0.5, 0.1116], ["O", "1b", 0.2933, 0.5, 0.416], ["O", "1b", 0.3866, 0.5, 0.7306], ["O", "1b", 0.5315, 0.5, 0.1127], ["O", "1b", 0.6804, 0.5, 0.6154], ["O", "1b", 0.7562, 0.5, 0.2328], ["O", "1b", 0.7466, 0.5, 0.9799], ["O", "1b", 0.9837, 0.5, 0.5014]], "relaxed_in": "r²SCAN+U (U = 1.7 eV on Mn)", "starting_structure": "a calculated one from the Materials Project"}, "ground_state": {"method": "r²SCAN+U", "program": "dft", "energy_above_hull_meV_per_atom": 8, "band_gap_eV": 2.04, "magnetic_order": "antiferromagnetic"}, "notes_on_the_results": {"notes": ["With 2% less and more volume (steps of 0.02 in ln V), and the shape and atoms relaxed, in the same magnetic order, the pressure changes by +2.47 and −2.23 GPa, which is a bulk modulus of 118 GPa. Each 1% of volume changes a by 0.37%, b by 0.27% and c by 0.36%, and the angles too.", "The r²SCAN+U gap changes by +6 meV when squeezed and by −9 meV when stretched, so dE/d ln V is −0.36 eV and dE/dP is 3.1 meV per GPa.", "The least direct gap changes by +10 meV when squeezed and by −11 meV when stretched, so its dE/d ln V is −0.53 eV and its dE/dP is 4.5 meV per GPa.", "The integral of the spin density's size, which is 0.70 μB per atom, changes by −0.41% when squeezed and by +0.41% when stretched, so d ln m/d ln V is 0.20.", "Its elastic constants didn't settle whether the structure is mechanically stable, and these results are for it with its symmetry kept.", "A slope of under 1 eV in the volume is within the method's error, so even its sign is unsure.", "The remaining notes are on the crystal's structure and ground state.", "In rougher runs, whose k-points may differ, another magnetic order lies only 1.7 meV per Mn above the one that is given, and has a gap in r²SCAN+U that is about 1.2 eV narrower."]}, "run_times": {"this_property": ["r²SCAN+U relaxation in a fixed cell, 7 runs (46 atoms, 75 k-points, spin-polarised): from 75 s (2 steps) to 3.5 min (7 steps) on 16 vCPUs (AMD EPYC), summing to 16 min.", "r²SCAN+U single point with band energies, 3 runs (46 atoms, 75 k-points, spin-polarised): from 54 s (bands at 16 k-points) to 79 s (bands at 28 k-points) on 16 vCPUs (AMD EPYC), summing to 3.3 min.", "Together these used 5.2 vCPU-hours."]}}